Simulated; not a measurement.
{"material": "amorphous Si₆₇Sr₂₀Al₁₃ oxide", "family": "silicate glasses and oxynitrides", "design": {"base": "Si", "second": "Al", "second_percent": 13, "third": "Sr", "third_percent": 20, "fourth": null, "fourth_percent": 0, "nitrogen": 0}, "nominal_atomic_percent": {"Al": 4.75, "O": 63.44, "Si": 24.5, "Sr": 7.31}, "method": "One cell of this glass, which learned potentials quenched from the melt and DFT then relaxed. One cell's values scatter about the glass's. Springs kept the hot anions from pairing. So fast a quench leaves more disorder than a real glass has, and the composition may really crystallise or unmix. VASP then calculated the cells in r²SCAN+rVV10 at one k-point, without spin. A cell counts as relaxed if no force is over 0.15 eV/Å. A learned potential proposes how the ions follow a strain or a field, and directions in which it slides are pinned. That can leave one cell's modulus a fifth too high. The moduli are Voigt's averages, an upper bound. Neighbours are counted within 1.32 times the cation's usual distance to its three nearest anions, and their means are over the cations. The mean bond length averages each kind of bond's median. The formation energy is from the elements' crystals and molecules, whose runs had their own cutoff and k-meshes, with no correction. The electrons' responses are plain r²SCAN's. The spectrum is of independent electrons on a finer mesh, with the empty bands raised by HSE06's shift. Tauc's line is fitted where α is 30,000 to 200,000 per cm, and no gap is given where it ends well below the cells' lowest transitions. The index is at 633 nm, from ε∞ in a finite field, with that spectrum's dispersion.", "check_against_measurements": {"summary": "Against measurements on dense films and bulk glasses of oxides and oxynitrides, this method's mean error, and its root-mean-square error in a change, were: density 1% low and 5% (45 cases); Young's modulus 18% low and 21% (29 cases); index 1% high and 3% (34 cases); dielectric constant κ 3% low and 37% (76 cases); Tauc gap 13% low and 23% (31 cases, and 1 with no value). Over amorphous materials of all sorts, they were 1% high and 2% for 50 bond lengths, and 1% high and 13% for 53 coordination numbers. No formation energy or thermal conductivity was compared.", "properties": {"density": {"bar": "met", "least_change_taken_as_resolved": "12%"}, "Young's modulus": {"bar": "missed, with an error in a change of 21% (23% among films), against a bar of 11% and 64% for predicting no change", "least_change_taken_as_resolved": "26%"}, "refractive index": {"bar": "missed, with an error in a change of 4.1% among films, against a bar of 3.5% and 19% for predicting no change", "least_change_taken_as_resolved": "7%"}, "dielectric constant κ": {"bar": "missed, with an error in a change of 37% (45% among films), against a bar of 15% and 90% for predicting no change", "least_change_taken_as_resolved": "57%"}, "Tauc gap": {"bar": "missed, with an error in a change of 23%, against a bar of 9% and 39% for predicting no change", "least_change_taken_as_resolved": "26%"}, "mean bond length": {"bar": "missed, with an error in a change of 2.7% among films, against a bar of 2% and 22% for predicting no change", "least_change_taken_as_resolved": "4%"}, "mean coordination number": {"bar": "missed, with an error in a change of 13% (15% among films), against a bar of 10% and 69% for predicting no change", "least_change_taken_as_resolved": "17%"}}}, "atoms_in_the_cell": {"Al": 4, "O": 61, "Si": 24, "Sr": 7}, "density_g_per_cm3": 2.75, "youngs_modulus_gpa": 66.506, "mean_coordination": 4.6, "mean_bond_length_angstrom": 1.938, "formation_energy_ev_per_atom": -3.099, "static_dielectric_constant": 6.063, "refractive_index": 1.53, "tauc_gap_ev": 6.672, "bulk_modulus_gpa": 40.915, "shear_modulus_gpa": 27.055, "electronic_dielectric_constant": 2.311, "hse06_gap_between_levels_at_gamma_ev": 5.614, "failures": [], "structure_from_the_learned_potential": {"cubic_cell_side_angstrom": 11.32, "positions_angstrom": {"Al": [[8.709, 7.801, 1.772], [4.335, 10.733, 9.24], [7.898, 3.132, 7.658], [9.733, 6.177, 0.066]], "O": [[3.015, 8.043, 10.484], [10.594, 2.768, 10.436], [0.815, 2.945, 1.255], [5.047, 4.134, 10.833], [6.137, 3.072, 8.096], [4.451, 10.315, 5.851], [0.507, 6.812, 6.92], [6.22, 11.32, 4.216], [5.196, 6.592, 6.352], [4.477, 8.594, 1.342], [10.338, 2.905, 4.756], [2.908, 10.259, 3.521], [7.072, 6.468, 8.167], [3.682, 10.523, 10.905], [8.499, 5.713, 10.278], [3.728, 3.406, 7.21], [7.06, 8.499, 6.491], [1.525, 0.411, 1.584], [10.362, 0.222, 9.569], [3.722, 3.63, 4.519], [2.394, 8.041, 5.504], [9.748, 7.885, 0.346], [0.713, 8.215, 9.215], [5.258, 9.454, 8.359], [3.173, 2.376, 2.229], [8.222, 10.152, 0.043], [9.704, 7.052, 8.387], [10.708, 9.162, 7.125], [7.016, 8.18, 1.984], [8.804, 4.554, 7.935], [9.582, 3.516, 1.467], [5.145, 1.573, 6.068], [9.47, 10.45, 4.752], [8.651, 1.355, 0.013], [7.852, 6.257, 5.576], [2.7, 9.901, 8.529], [6.342, 8.509, 10.749], [8.177, 1.705, 3.632], [11.117, 5.154, 0.124], [8.851, 5.989, 1.734], [7.022, 4.129, 1.28], [0.327, 10.068, 3.21], [8.074, 2.655, 6.013], [9.575, 11.039, 1.997], [0.274, 0.883, 6.058], [2.643, 5.451, 6.11], [6.831, 11.031, 6.798], [4.359, 1.116, 8.587], [6.071, 11.117, 10.138], [1.924, 9.284, 1.201], [2.813, 7.184, 8.044], [1.083, 1.8, 3.688], [8.535, 1.949, 8.818], [1.442, 3.206, 5.822], [9.572, 8.57, 3.033], [4.621, 4.551, 2.207], [5.609, 2.316, 3.134], [8.328, 4.225, 3.679], [7.811, 9.633, 8.785], [6.954, 0.505, 1.738], [5.644, 6.366, 0.641]], "Si": [[2.113, 6.895, 6.544], [8.411, 4.444, 2.085], [9.62, 1.557, 9.974], [11.042, 7.84, 7.937], [5.545, 4.782, 0.875], [4.842, 2.223, 7.52], [3.316, 9.174, 0.326], [5.605, 0.053, 5.725], [10.886, 3.607, 0.475], [2.881, 3.89, 5.874], [0.41, 2.153, 5.127], [6.644, 9.604, 7.603], [6.749, 6.829, 6.532], [8.545, 5.921, 8.694], [4.267, 3.218, 3.058], [7.06, 9.87, 10.23], [2.37, 8.418, 9.033], [6.721, 1.16, 3.225], [1.625, 1.918, 2.184], [8.735, 2.917, 4.582], [8.354, 0.122, 1.019], [10.021, 10.123, 3.323], [5.901, 7.926, 0.866], [1.748, 10.357, 2.474]], "Sr": [[4.465, 8.464, 4.345], [6.286, 2.113, 10.526], [1.978, 10.413, 5.971], [4.757, 5.57, 8.62], [9.452, 7.897, 5.357], [11.065, 9.794, 11.028], [9.555, 0.003, 7.053]]}}, "structure_relaxed_by_dft": {"cubic_cell_side_angstrom": 11.27, "positions_angstrom": {"Al": [[8.707, 7.775, 1.769], [4.311, 10.693, 9.233], [7.856, 3.116, 7.606], [9.702, 6.17, 0.038]], "O": [[3.019, 7.992, 10.466], [10.557, 2.778, 10.355], [0.847, 2.944, 1.211], [5.023, 4.136, 10.754], [6.106, 3.069, 8.049], [4.419, 10.244, 5.856], [0.499, 6.774, 6.924], [6.202, 11.236, 4.207], [5.138, 6.543, 6.267], [4.472, 8.551, 1.379], [10.281, 2.94, 4.722], [2.934, 10.267, 3.519], [7.0, 6.435, 8.111], [3.668, 10.481, 10.899], [8.445, 5.707, 10.226], [3.696, 3.402, 7.188], [6.981, 8.459, 6.433], [1.486, 0.391, 1.561], [10.34, 0.222, 9.508], [3.705, 3.616, 4.502], [2.345, 8.029, 5.467], [9.739, 7.87, 0.341], [0.705, 8.167, 9.209], [5.212, 9.391, 8.356], [3.174, 2.321, 2.226], [8.218, 10.094, 0.022], [9.62, 7.057, 8.322], [10.694, 9.147, 7.094], [7.028, 8.188, 1.995], [8.762, 4.537, 7.888], [9.57, 3.513, 1.45], [5.093, 1.566, 6.028], [9.378, 10.399, 4.738], [8.637, 1.348, 0.014], [7.817, 6.216, 5.537], [2.669, 9.88, 8.536], [6.315, 8.456, 10.711], [8.166, 1.676, 3.588], [11.094, 5.158, 0.081], [8.807, 5.968, 1.701], [7.0, 4.068, 1.233], [0.351, 10.049, 3.276], [8.014, 2.618, 5.969], [9.568, 10.971, 1.982], [0.231, 0.882, 6.016], [2.611, 5.441, 6.071], [6.781, 10.994, 6.793], [4.34, 1.117, 8.563], [6.054, 11.067, 10.102], [1.917, 9.213, 1.244], [2.809, 7.177, 8.007], [1.051, 1.804, 3.651], [8.489, 1.945, 8.775], [1.42, 3.196, 5.798], [9.591, 8.514, 3.03], [4.604, 4.505, 2.19], [5.605, 2.288, 3.139], [8.252, 4.205, 3.643], [7.773, 9.56, 8.73], [6.927, 0.457, 1.724], [5.658, 6.336, 0.709]], "Si": [[2.094, 6.883, 6.518], [8.374, 4.421, 2.05], [9.591, 1.555, 9.917], [10.987, 7.823, 7.921], [5.526, 4.75, 0.863], [4.811, 2.218, 7.486], [3.309, 9.124, 0.364], [5.564, 0.041, 5.705], [10.865, 3.611, 0.444], [2.857, 3.882, 5.85], [0.386, 2.157, 5.092], [6.585, 9.549, 7.567], [6.689, 6.789, 6.471], [8.48, 5.908, 8.636], [4.26, 3.178, 3.053], [7.039, 9.81, 10.18], [2.362, 8.385, 9.022], [6.704, 1.119, 3.206], [1.618, 1.899, 2.155], [8.68, 2.904, 4.542], [8.338, 0.105, 1.008], [9.993, 10.079, 3.331], [5.899, 7.899, 0.896], [1.752, 10.315, 2.492]], "Sr": [[4.43, 8.414, 4.33], [6.29, 2.116, 10.455], [1.949, 10.392, 5.953], [4.696, 5.525, 8.59], [9.431, 7.845, 5.347], [11.052, 9.794, 10.997], [9.492, 0.003, 7.022]]}}, "run_times": ["melt and quench on the learned potential PET-MAD-S 1.6 (with VASP's single points, to correct its pressure), 6 runs (96 to 101 atoms): 5,973 to 8,801 s each on 4 vCPUs (AMD EPYC).", "r²SCAN+rVV10 relaxation in VASP, 6 runs (96 to 101 atoms): 318 to 722 s each on 16 vCPUs (AMD EPYC, Intel Xeon).", "r²SCAN response to a field in VASP, 4 runs (96 to 101 atoms): 1,584 to 2,069 s each on 16 vCPUs (AMD EPYC).", "r²SCAN response to a field in VASP (again, by damped steps, as the Born charges had missed their sum rule), 2 runs (96 atoms): 2,447 to 2,453 s each on 16 vCPUs (AMD EPYC).", "r²SCAN+rVV10 force constants in VASP, 4 runs (96 to 101 atoms): 578 to 661 s each on 16 vCPUs (AMD EPYC, Intel Xeon).", "r²SCAN+rVV10 elastic constants in VASP, 5 runs (96 to 101 atoms): 639 to 1,268 s each on 16 vCPUs (AMD EPYC, Intel Xeon).", "HSE06 levels in VASP, 4 runs (96 to 101 atoms): 165 to 235 s each on 16 vCPUs (AMD EPYC, Intel Xeon).", "r²SCAN optical spectrum in VASP, 4 runs (96 to 101 atoms): 678 to 702 s each on 16 vCPUs (AMD EPYC).", "r²SCAN+rVV10 elastic constants in VASP, with no result: 1,467 s on 16 vCPUs (AMD EPYC)."]}